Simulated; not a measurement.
{"formula": "In2GeS4", "space_group": "C2/m", "property": "relaxed structure and formation energy", "method": {"name": "r²SCAN", "program": "dft", "known_error": "On compounds other than oxides and halides in our tests, it missed measured formation enthalpies by 0.06 eV per atom and volumes by 1.6% on average. Its competing phases and elements may have used one too. Put on one zero, their energies agreed within 0.13 meV per atom in nine of ten, but about one magnetic run in fifty ended in another state."}, "notes": ["The hull is built from a list of measured and predicted phases of these elements, in the same method. Most of those were relaxed by a learned potential and then loosely by DFT, which in a few left the potential's cell as it was.", "A label such as S1 counts that element's sites, in the structure's order."], "caution": "Some of these results are doubtful; see the notes after them.", "structure": {"cell": {"a": 13.735, "b": 3.85, "c": 6.51, "beta": 114.57}, "sites": [["In", "4i", 0.2741, 0, 0.2865], ["Ge", "2a", 0, 0, 0], ["S", "4i", 0.1263, 0, 0.4474], ["S", "4i", 0.3612, 0, 0.007]], "relaxed_in": "r²SCAN", "before_relaxation": {"source": "a calculated one from the Alexandria database", "space_group": "C2/m", "cell": {"a": 13.777, "b": 3.891, "c": 6.555, "beta": 114.25}, "sites": [["In", "4i", 0.2748, 0, 0.2878], ["Ge", "2a", 0, 0, 0], ["S", "4i", 0.126, 0, 0.4462], ["S", "4i", 0.3611, 0, 0.0057]]}}, "values": {"formation_energy_eV_per_atom": -0.553, "energy_above_hull_meV_per_atom": 80, "cohesive_energy_eV_per_atom": 3.48, "band_gap_eV": 0.77, "gap_is_direct": false, "least_direct_gap_eV": 1.34, "density_g_per_cm3": 4.57, "volume_Å3_per_atom": 22.36, "magnetic_order": "none", "dimensions_of_bonding": 3, "is_polar": false, "nearest_neighbours_Å": {"In–S": 2.56, "Ge–S": 2.7}, "neighbours": {"In": "6 S at 2.56 to 2.80 Å [InS₆ octahedron, angles 83 to 102°]", "Ge": "6 S (2 at 2.70 and 4 at 2.72 Å) [GeS₆ octahedron, angles 83 to 97°]", "S1": "3 In (2 at 2.57 and 1 at 2.64 Å) and 1 Ge at 2.70 Å", "S2": "3 In (1 at 2.56 and 2 at 2.80 Å) and 2 Ge at 2.72 Å"}, "shortest_distances_of_other_pairs_Å": {"In–Ge": 3.44, "In–In": 3.66, "Ge–Ge": 3.85}, "lowest_mixture_of_other_formulas": [{"formula": "In2S3", "space_group": "I4_1/amd", "share_of_atoms": 0.714, "formation_energy_eV_per_atom": -0.767, "structure_is_from": "the Materials Project"}, {"formula": "GeS2", "space_group": "P2_1/c", "share_of_atoms": 0.214, "formation_energy_eV_per_atom": -0.402, "structure_is_from": "the Materials Project"}, {"formula": "Ge", "share_of_atoms": 0.071}], "energy_above_that_mixture_meV_per_atom": 80}, "notes_on_the_results": {"notes": ["A learned potential took the relaxation's first steps, and DFT finished it. Its relaxation looked for no distortion of lower symmetry, except any that an order of spins or orbitals brings. A separate calculation of its harmonic phonons, in the same method, gave an imaginary mode. That may mean that the crystal would distort at 0 K. These values are for the structure as given.", "Through its 6 S, In shares a face with 1 Ge, edges with 6 In, and corners with 6 Ge. Through its 6 S, Ge shares faces with 2 In, edges with 2 Ge, and corners with 12 In.", "The formation energy is relative to tetragonal In, diamond Ge and orthorhombic S₈.", "Another structure of this formula, one built by analogy with a form of PbIn₂S₄, in space group Pnma, lies 38 meV per atom below the crystal. That structure has a formation energy of −0.591 eV per atom and 22.7 Å³ per atom, and is listed with 28 atoms in its primitive cell. On its own mesh of k-points, that structure's gap is 0.9 eV in r²SCAN (a full calculation, which looks between those k-points, may find it up to 1 eV narrower, or closed).", "No moments survive from a start with parallel spins.", "The band gap is indirect, from a point near k = (0, 0.22, 0.5) to the zone-boundary point k = (0.5, 0.5, −0.5). The least direct gap lies at a point near k = (0.88, 0, −0.37). Here k is in the reciprocal axes of the conventional cell.", "At its size, the gap in r²SCAN is typically 20 to 40% too narrow, by our tests, and can be under half the real one."]}, "run_times": {"relaxation_and_ground_state": ["The learned potential PET-MAD, first guess at the structure, which DFT may not use (7 atoms): 15 s on 4 vCPUs (AMD EPYC).", "r²SCAN single point (7 atoms, 60 k-points, spin-polarised): 10 s on 4 vCPUs (AMD EPYC).", "r²SCAN relaxation, 2 runs (7 atoms): 7 s (135 k-points, 8 steps) and 7 s (240 k-points, 2 steps) on 16 vCPUs (AMD EPYC).", "r²SCAN single point with band energies (7 atoms, 144 k-points, bands at 214 k-points): 8 s on 16 vCPUs (AMD EPYC).", "r²SCAN single point with band energies, 3 runs (7 atoms, 144 k-points): from 7 s (bands at 20 k-points) to 9 s (bands at 66 k-points) on 4 vCPUs (AMD EPYC), summing to 23 s.", "Together these used 9.1 vCPU-minutes."]}}